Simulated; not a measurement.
{"series": "the dangling bond left at site 161 in a stack of Si₃N₄ on the polar faces of Al₀.₂₅Ga₀.₇₅N, and in stacks of the same bonding, by the channel's share of Al", "what_changes": "the channel's share of Al", "about": "These values are gathered from the members' own records, and the series may have further members that aren't given here. A pair of members is compared in the methods that have both. The methods disagree on it if two put it in opposite orders, each by more than any stated margin, and it's otherwise too close to tell if one is within that margin. Signs are counted likewise. A percentage is null where the mean size is within the margin. Agreement between methods doesn't show that they're right.", "quantities": [{"quantity": "the level +1/0, in eV over the valence edge that each member names", "methods_and_checks": ["Plane-wave PAW DFT, with waves that fade out about a cutoff of 510 eV and end at 561, the one k-point (¼, ¼, ¼) and 0.01 eV of Gaussian smearing. The meta-GGA r²SCAN and the screened hybrid HSE06 each relaxed all the atoms, at a fixed lattice. Each cell is a periodic stack of 200 to 350 atoms or so, and a charge's images are corrected for in a model of layered dielectrics. Each charge has the lowest form that a search found near that site with the charge kept at the defect. Where a level lies outside the stack's gap, one of its charges is only metastable, and may lie several eV over a form that gives its carrier to the bands. A layer's band edges are calculated apart, in the same functional on a k-mesh, and lined up by the potential at its inner atoms. They are the bulk material's, and lack a thin layer's confinement, though a monolayer's are those of the lone sheet. A crystal's have r²SCAN's shift from spin–orbit coupling, which nothing else has, and a glass's lie in the tails of its bands. Against 10 measured levels of dangling bonds at Si and SiC under SiO₂, HSE06 was 0.58 eV off on average (28% of the gap). That failed our check, as it did no better between like cases than predicting no change. On Si its +1/0 levels were on average 0.31 eV too low (28%), and its 0/−1 levels 0.13 eV too high (12%). On SiC those of a C adatom over a second-layer C, which may not be the measured centre, were 2.01 eV too high (62%). On the hollow site, which was tried afterwards, its +1/0 level was 0.43 eV too low (13%), and its 0/−1 level 0.92 eV too high (28%). Against 46 measured levels of main-group defects in bulk crystals, placed in the middle of such stacks' channels, HSE06 gave a value for 43, and was 0.13 eV off on average (7% of the gap). That missed our marks, but beat predicting no change between like cases. Against 24 measured levels of transition metals placed likewise, HSE06 was 0.18 eV off on average (13% of the gap). That passed our check. Against 9 measured levels in insulators, which are less surely assigned, HSE06 gave a value for 7, and was 0.54 eV off on average (8% of the insulator's calculated gap), mostly too low. That missed our marks, but beat predicting no change between like cases. Against 36 measured valence offsets at insulators, HSE06 was 0.73 eV off on average (36% of their size), mostly too low. That missed our marks, but beat predicting no change between like cases. HSE06's isotropic hyperfine couplings were a median of 22% from 9 measured ones. That missed our marks, but beat predicting no change between like cases."], "members": [{"member": "0%: a dangling bond on N, backed by three Ga, 1.0 Å into the GaN from interface 2, the N face, (000-1), of GaN under Si₃N₄ (at H161), from the valence edge of GaN", "note": "In HSE06 these two charges are never the lowest together. In HSE06's charge +1 and −1 every held start rebonded, so that the defect left the site at which it was made, or spread into the glass. A level to a charge that stayed includes that rearrangement, which needn't be undone when the carrier returns. In r²SCAN charge 0 lies 0.51 eV lower, by its relaxation alone, once the defect has moved to a site nearby, which isn't counted here. In HSE06's charge +1 the stack's own anions have bonded to each other (N173–N237), which takes two holes. A level that makes such a bond may be the stack's own, and the search reaches it beside only some defects.", "HSE06": 1.91, "HISS": 2.07, "TASK": 1.07}, {"member": "25%: a dangling bond on N, backed by two Ga and one Al, 1.0 Å into the Al₀.₂₅Ga₀.₇₅N from interface 2, the N face, (000-1), of Al₀.₂₅Ga₀.₇₅N under Si₃N₄ (at H161), from the valence edge of Al₀.₂₅Ga₀.₇₅N", "note": "In HSE06 these two charges are never the lowest together. In HSE06's charge +1 and −1 every held start rebonded, so that the defect left the site at which it was made, or spread into the glass. A level to a charge that stayed includes that rearrangement, which needn't be undone when the carrier returns. In r²SCAN charge 0 lies 0.50 eV lower, by its relaxation alone, once the defect has moved to a site nearby, which isn't counted here. In HSE06's charge +1 the stack's own anions have bonded to each other (N173–N237), which takes two holes. A level that makes such a bond may be the stack's own, and the search reaches it beside only some defects.", "HSE06": 2.13, "HISS": 2.33, "TASK": 1.32}], "agreement": {"margin": 0.05, "HISS against HSE06": {"on_each_member's_sign": {"agree": 2, "disagree": 0}, "on_each_pair's_order": {"agree": 1, "disagree": 0}, "mean_difference": 0.18, "mean_absolute_difference_as_percent_of_the_mean_size": 8.9, "mean_absolute_difference_in_changes_between_members_as_percent_of_their_mean_size": 18.2}, "TASK against HSE06": {"on_each_member's_sign": {"agree": 2, "disagree": 0}, "on_each_pair's_order": {"agree": 1, "disagree": 0}, "mean_difference": -0.825, "mean_absolute_difference_as_percent_of_the_mean_size": 40.8, "mean_absolute_difference_in_changes_between_members_as_percent_of_their_mean_size": 13.6}}}, {"quantity": "the level +1/−1, in eV over the valence edge that each member names", "methods_and_checks": ["Plane-wave PAW DFT, with waves that fade out about a cutoff of 510 eV and end at 561, the one k-point (¼, ¼, ¼) and 0.01 eV of Gaussian smearing. The meta-GGA r²SCAN and the screened hybrid HSE06 each relaxed all the atoms, at a fixed lattice. Each cell is a periodic stack of 200 to 350 atoms or so, and a charge's images are corrected for in a model of layered dielectrics. Each charge has the lowest form that a search found near that site with the charge kept at the defect. Where a level lies outside the stack's gap, one of its charges is only metastable, and may lie several eV over a form that gives its carrier to the bands. A layer's band edges are calculated apart, in the same functional on a k-mesh, and lined up by the potential at its inner atoms. They are the bulk material's, and lack a thin layer's confinement, though a monolayer's are those of the lone sheet. A crystal's have r²SCAN's shift from spin–orbit coupling, which nothing else has, and a glass's lie in the tails of its bands. Against 10 measured levels of dangling bonds at Si and SiC under SiO₂, HSE06 was 0.58 eV off on average (28% of the gap). That failed our check, as it did no better between like cases than predicting no change. On Si its +1/0 levels were on average 0.31 eV too low (28%), and its 0/−1 levels 0.13 eV too high (12%). On SiC those of a C adatom over a second-layer C, which may not be the measured centre, were 2.01 eV too high (62%). On the hollow site, which was tried afterwards, its +1/0 level was 0.43 eV too low (13%), and its 0/−1 level 0.92 eV too high (28%). Against 46 measured levels of main-group defects in bulk crystals, placed in the middle of such stacks' channels, HSE06 gave a value for 43, and was 0.13 eV off on average (7% of the gap). That missed our marks, but beat predicting no change between like cases. Against 24 measured levels of transition metals placed likewise, HSE06 was 0.18 eV off on average (13% of the gap). That passed our check. Against 9 measured levels in insulators, which are less surely assigned, HSE06 gave a value for 7, and was 0.54 eV off on average (8% of the insulator's calculated gap), mostly too low. That missed our marks, but beat predicting no change between like cases. Against 36 measured valence offsets at insulators, HSE06 was 0.73 eV off on average (36% of their size), mostly too low. That missed our marks, but beat predicting no change between like cases. HSE06's isotropic hyperfine couplings were a median of 22% from 9 measured ones. That missed our marks, but beat predicting no change between like cases."], "members": [{"member": "0%: a dangling bond on N, backed by three Ga, 1.0 Å into the GaN from interface 2, the N face, (000-1), of GaN under Si₃N₄ (at H161), from the valence edge of GaN", "note": "In HSE06's charge +1 and −1 every held start rebonded, so that the defect left the site at which it was made, or spread into the glass. A level to a charge that stayed includes that rearrangement, which needn't be undone when the carrier returns. In r²SCAN charge 0 lies 0.51 eV lower, by its relaxation alone, once the defect has moved to a site nearby, which isn't counted here. In HSE06's charge +1 the stack's own anions have bonded to each other (N173–N237), which takes two holes. A level that makes such a bond may be the stack's own, and the search reaches it beside only some defects.", "HSE06": 1.37, "HISS": 1.68, "TASK": 0.81}, {"member": "25%: a dangling bond on N, backed by two Ga and one Al, 1.0 Å into the Al₀.₂₅Ga₀.₇₅N from interface 2, the N face, (000-1), of Al₀.₂₅Ga₀.₇₅N under Si₃N₄ (at H161), from the valence edge of Al₀.₂₅Ga₀.₇₅N", "note": "In HSE06's charge +1 and −1 every held start rebonded, so that the defect left the site at which it was made, or spread into the glass. A level to a charge that stayed includes that rearrangement, which needn't be undone when the carrier returns. In r²SCAN charge 0 lies 0.50 eV lower, by its relaxation alone, once the defect has moved to a site nearby, which isn't counted here. In HSE06's charge +1 the stack's own anions have bonded to each other (N173–N237), which takes two holes. A level that makes such a bond may be the stack's own, and the search reaches it beside only some defects.", "HSE06": 1.6, "HISS": 1.94, "TASK": 1.04}], "agreement": {"margin": 0.05, "HISS against HSE06": {"on_each_member's_sign": {"agree": 2, "disagree": 0}, "on_each_pair's_order": {"agree": 1, "disagree": 0}, "mean_difference": 0.325, "mean_absolute_difference_as_percent_of_the_mean_size": 21.9, "mean_absolute_difference_in_changes_between_members_as_percent_of_their_mean_size": 13.0}, "TASK against HSE06": {"on_each_member's_sign": {"agree": 2, "disagree": 0}, "on_each_pair's_order": {"agree": 1, "disagree": 0}, "mean_difference": -0.56, "mean_absolute_difference_as_percent_of_the_mean_size": 37.7, "mean_absolute_difference_in_changes_between_members_as_percent_of_their_mean_size": 0.0}}}, {"quantity": "the level 0/−1, in eV over the valence edge that each member names", "methods_and_checks": ["Plane-wave PAW DFT, with waves that fade out about a cutoff of 510 eV and end at 561, the one k-point (¼, ¼, ¼) and 0.01 eV of Gaussian smearing. The meta-GGA r²SCAN and the screened hybrid HSE06 each relaxed all the atoms, at a fixed lattice. Each cell is a periodic stack of 200 to 350 atoms or so, and a charge's images are corrected for in a model of layered dielectrics. Each charge has the lowest form that a search found near that site with the charge kept at the defect. Where a level lies outside the stack's gap, one of its charges is only metastable, and may lie several eV over a form that gives its carrier to the bands. A layer's band edges are calculated apart, in the same functional on a k-mesh, and lined up by the potential at its inner atoms. They are the bulk material's, and lack a thin layer's confinement, though a monolayer's are those of the lone sheet. A crystal's have r²SCAN's shift from spin–orbit coupling, which nothing else has, and a glass's lie in the tails of its bands. Against 10 measured levels of dangling bonds at Si and SiC under SiO₂, HSE06 was 0.58 eV off on average (28% of the gap). That failed our check, as it did no better between like cases than predicting no change. On Si its +1/0 levels were on average 0.31 eV too low (28%), and its 0/−1 levels 0.13 eV too high (12%). On SiC those of a C adatom over a second-layer C, which may not be the measured centre, were 2.01 eV too high (62%). On the hollow site, which was tried afterwards, its +1/0 level was 0.43 eV too low (13%), and its 0/−1 level 0.92 eV too high (28%). Against 46 measured levels of main-group defects in bulk crystals, placed in the middle of such stacks' channels, HSE06 gave a value for 43, and was 0.13 eV off on average (7% of the gap). That missed our marks, but beat predicting no change between like cases. Against 24 measured levels of transition metals placed likewise, HSE06 was 0.18 eV off on average (13% of the gap). That passed our check. Against 9 measured levels in insulators, which are less surely assigned, HSE06 gave a value for 7, and was 0.54 eV off on average (8% of the insulator's calculated gap), mostly too low. That missed our marks, but beat predicting no change between like cases. Against 36 measured valence offsets at insulators, HSE06 was 0.73 eV off on average (36% of their size), mostly too low. That missed our marks, but beat predicting no change between like cases. HSE06's isotropic hyperfine couplings were a median of 22% from 9 measured ones. That missed our marks, but beat predicting no change between like cases."], "members": [{"member": "0%: a dangling bond on N, backed by three Ga, 1.0 Å into the GaN from interface 2, the N face, (000-1), of GaN under Si₃N₄ (at H161), from the valence edge of GaN", "note": "In HSE06 these two charges are never the lowest together. In HSE06's charge +1 and −1 every held start rebonded, so that the defect left the site at which it was made, or spread into the glass. A level to a charge that stayed includes that rearrangement, which needn't be undone when the carrier returns. In r²SCAN charge 0 lies 0.51 eV lower, by its relaxation alone, once the defect has moved to a site nearby, which isn't counted here. In HSE06's charge +1 the stack's own anions have bonded to each other (N173–N237), which takes two holes. A level that makes such a bond may be the stack's own, and the search reaches it beside only some defects.", "HSE06": 0.84, "HISS": 1.29, "TASK": 0.54, "r²SCAN": 0.4}, {"member": "25%: a dangling bond on N, backed by two Ga and one Al, 1.0 Å into the Al₀.₂₅Ga₀.₇₅N from interface 2, the N face, (000-1), of Al₀.₂₅Ga₀.₇₅N under Si₃N₄ (at H161), from the valence edge of Al₀.₂₅Ga₀.₇₅N", "note": "In HSE06 these two charges are never the lowest together. In HSE06's charge +1 and −1 every held start rebonded, so that the defect left the site at which it was made, or spread into the glass. A level to a charge that stayed includes that rearrangement, which needn't be undone when the carrier returns. In r²SCAN charge 0 lies 0.50 eV lower, by its relaxation alone, once the defect has moved to a site nearby, which isn't counted here. In HSE06's charge +1 the stack's own anions have bonded to each other (N173–N237), which takes two holes. A level that makes such a bond may be the stack's own, and the search reaches it beside only some defects.", "HSE06": 1.07, "HISS": 1.55, "TASK": 0.76, "r²SCAN": 0.63}], "agreement": {"margin": 0.05, "HISS against HSE06": {"on_each_member's_sign": {"agree": 2, "disagree": 0}, "on_each_pair's_order": {"agree": 1, "disagree": 0}, "mean_difference": 0.465, "mean_absolute_difference_as_percent_of_the_mean_size": 48.7, "mean_absolute_difference_in_changes_between_members_as_percent_of_their_mean_size": 13.0}, "TASK against HSE06": {"on_each_member's_sign": {"agree": 2, "disagree": 0}, "on_each_pair's_order": {"agree": 1, "disagree": 0}, "mean_difference": -0.305, "mean_absolute_difference_as_percent_of_the_mean_size": 31.9, "mean_absolute_difference_in_changes_between_members_as_percent_of_their_mean_size": 4.3}, "r²SCAN against HSE06": {"on_each_member's_sign": {"agree": 2, "disagree": 0}, "on_each_pair's_order": {"agree": 1, "disagree": 0}, "mean_difference": -0.44, "mean_absolute_difference_as_percent_of_the_mean_size": 46.1, "mean_absolute_difference_in_changes_between_members_as_percent_of_their_mean_size": 0.0}}}, {"quantity": "the formation energy of charge +1, in eV, from the site with its H, with atoms exchanged with their elements and the Fermi level at the valence edge that each member names", "methods_and_checks": ["Plane-wave PAW DFT, with waves that fade out about a cutoff of 510 eV and end at 561, the one k-point (¼, ¼, ¼) and 0.01 eV of Gaussian smearing. The meta-GGA r²SCAN and the screened hybrid HSE06 each relaxed all the atoms, at a fixed lattice. Each cell is a periodic stack of 200 to 350 atoms or so, and a charge's images are corrected for in a model of layered dielectrics. Each charge has the lowest form that a search found near that site with the charge kept at the defect. Where a level lies outside the stack's gap, one of its charges is only metastable, and may lie several eV over a form that gives its carrier to the bands. A layer's band edges are calculated apart, in the same functional on a k-mesh, and lined up by the potential at its inner atoms. They are the bulk material's, and lack a thin layer's confinement, though a monolayer's are those of the lone sheet. A crystal's have r²SCAN's shift from spin–orbit coupling, which nothing else has, and a glass's lie in the tails of its bands. Against 10 measured levels of dangling bonds at Si and SiC under SiO₂, HSE06 was 0.58 eV off on average (28% of the gap). That failed our check, as it did no better between like cases than predicting no change. On Si its +1/0 levels were on average 0.31 eV too low (28%), and its 0/−1 levels 0.13 eV too high (12%). On SiC those of a C adatom over a second-layer C, which may not be the measured centre, were 2.01 eV too high (62%). On the hollow site, which was tried afterwards, its +1/0 level was 0.43 eV too low (13%), and its 0/−1 level 0.92 eV too high (28%). Against 46 measured levels of main-group defects in bulk crystals, placed in the middle of such stacks' channels, HSE06 gave a value for 43, and was 0.13 eV off on average (7% of the gap). That missed our marks, but beat predicting no change between like cases. Against 24 measured levels of transition metals placed likewise, HSE06 was 0.18 eV off on average (13% of the gap). That passed our check. Against 9 measured levels in insulators, which are less surely assigned, HSE06 gave a value for 7, and was 0.54 eV off on average (8% of the insulator's calculated gap), mostly too low. That missed our marks, but beat predicting no change between like cases. Against 36 measured valence offsets at insulators, HSE06 was 0.73 eV off on average (36% of their size), mostly too low. That missed our marks, but beat predicting no change between like cases. HSE06's isotropic hyperfine couplings were a median of 22% from 9 measured ones. That missed our marks, but beat predicting no change between like cases."], "members": [{"member": "0%: a dangling bond on N, backed by three Ga, 1.0 Å into the GaN from interface 2, the N face, (000-1), of GaN under Si₃N₄ (at H161), from the valence edge of GaN", "note": "In HSE06's charge +1 and −1 every held start rebonded, so that the defect left the site at which it was made, or spread into the glass. A level to a charge that stayed includes that rearrangement, which needn't be undone when the carrier returns. In r²SCAN charge 0 lies 0.51 eV lower, by its relaxation alone, once the defect has moved to a site nearby, which isn't counted here. In HSE06's charge +1 the stack's own anions have bonded to each other (N173–N237), which takes two holes. A level that makes such a bond may be the stack's own, and the search reaches it beside only some defects.", "HSE06": 0.11, "HISS": 0.04}, {"member": "25%: a dangling bond on N, backed by two Ga and one Al, 1.0 Å into the Al₀.₂₅Ga₀.₇₅N from interface 2, the N face, (000-1), of Al₀.₂₅Ga₀.₇₅N under Si₃N₄ (at H161), from the valence edge of Al₀.₂₅Ga₀.₇₅N", "note": "In HSE06's charge +1 and −1 every held start rebonded, so that the defect left the site at which it was made, or spread into the glass. A level to a charge that stayed includes that rearrangement, which needn't be undone when the carrier returns. In r²SCAN charge 0 lies 0.50 eV lower, by its relaxation alone, once the defect has moved to a site nearby, which isn't counted here. In HSE06's charge +1 the stack's own anions have bonded to each other (N173–N237), which takes two holes. A level that makes such a bond may be the stack's own, and the search reaches it beside only some defects.", "HSE06": -0.15, "HISS": -0.25}], "agreement": {"margin": 0.05, "HISS against HSE06": {"on_each_member's_sign": {"agree": 1, "disagree": 0, "too_close_to_tell": 1}, "on_each_pair's_order": {"agree": 1, "disagree": 0}, "mean_difference": -0.085, "mean_absolute_difference_as_percent_of_the_mean_size": 65.4, "mean_absolute_difference_in_changes_between_members_as_percent_of_their_mean_size": 11.5}}}, {"quantity": "the formation energy of charge 0, in eV, from the site with its H, with atoms exchanged with their elements", "methods_and_checks": ["Plane-wave PAW DFT, with waves that fade out about a cutoff of 510 eV and end at 561, the one k-point (¼, ¼, ¼) and 0.01 eV of Gaussian smearing. The meta-GGA r²SCAN and the screened hybrid HSE06 each relaxed all the atoms, at a fixed lattice. Each cell is a periodic stack of 200 to 350 atoms or so, and a charge's images are corrected for in a model of layered dielectrics. Each charge has the lowest form that a search found near that site with the charge kept at the defect. Where a level lies outside the stack's gap, one of its charges is only metastable, and may lie several eV over a form that gives its carrier to the bands. A layer's band edges are calculated apart, in the same functional on a k-mesh, and lined up by the potential at its inner atoms. They are the bulk material's, and lack a thin layer's confinement, though a monolayer's are those of the lone sheet. A crystal's have r²SCAN's shift from spin–orbit coupling, which nothing else has, and a glass's lie in the tails of its bands. Against 10 measured levels of dangling bonds at Si and SiC under SiO₂, HSE06 was 0.58 eV off on average (28% of the gap). That failed our check, as it did no better between like cases than predicting no change. On Si its +1/0 levels were on average 0.31 eV too low (28%), and its 0/−1 levels 0.13 eV too high (12%). On SiC those of a C adatom over a second-layer C, which may not be the measured centre, were 2.01 eV too high (62%). On the hollow site, which was tried afterwards, its +1/0 level was 0.43 eV too low (13%), and its 0/−1 level 0.92 eV too high (28%). Against 46 measured levels of main-group defects in bulk crystals, placed in the middle of such stacks' channels, HSE06 gave a value for 43, and was 0.13 eV off on average (7% of the gap). That missed our marks, but beat predicting no change between like cases. Against 24 measured levels of transition metals placed likewise, HSE06 was 0.18 eV off on average (13% of the gap). That passed our check. Against 9 measured levels in insulators, which are less surely assigned, HSE06 gave a value for 7, and was 0.54 eV off on average (8% of the insulator's calculated gap), mostly too low. That missed our marks, but beat predicting no change between like cases. Against 36 measured valence offsets at insulators, HSE06 was 0.73 eV off on average (36% of their size), mostly too low. That missed our marks, but beat predicting no change between like cases. HSE06's isotropic hyperfine couplings were a median of 22% from 9 measured ones. That missed our marks, but beat predicting no change between like cases."], "members": [{"member": "0%: a dangling bond on N, backed by three Ga, 1.0 Å into the GaN from interface 2, the N face, (000-1), of GaN under Si₃N₄ (at H161), from the valence edge of GaN", "note": "In HSE06's charge +1 and −1 every held start rebonded, so that the defect left the site at which it was made, or spread into the glass. A level to a charge that stayed includes that rearrangement, which needn't be undone when the carrier returns. In r²SCAN charge 0 lies 0.51 eV lower, by its relaxation alone, once the defect has moved to a site nearby, which isn't counted here. In HSE06's charge +1 the stack's own anions have bonded to each other (N173–N237), which takes two holes. A level that makes such a bond may be the stack's own, and the search reaches it beside only some defects.", "HSE06": 2.01, "HISS": 2.11, "r²SCAN": 1.8}, {"member": "25%: a dangling bond on N, backed by two Ga and one Al, 1.0 Å into the Al₀.₂₅Ga₀.₇₅N from interface 2, the N face, (000-1), of Al₀.₂₅Ga₀.₇₅N under Si₃N₄ (at H161), from the valence edge of Al₀.₂₅Ga₀.₇₅N", "note": "In HSE06's charge +1 and −1 every held start rebonded, so that the defect left the site at which it was made, or spread into the glass. A level to a charge that stayed includes that rearrangement, which needn't be undone when the carrier returns. In r²SCAN charge 0 lies 0.50 eV lower, by its relaxation alone, once the defect has moved to a site nearby, which isn't counted here. In HSE06's charge +1 the stack's own anions have bonded to each other (N173–N237), which takes two holes. A level that makes such a bond may be the stack's own, and the search reaches it beside only some defects.", "HSE06": 1.98, "HISS": 2.08, "r²SCAN": 1.77}], "agreement": {"margin": 0.05, "all methods": {"on_each_member's_sign": {"agree": 2, "disagree": 0}, "on_each_pair's_order": {"agree": 0, "disagree": 0, "too_close_to_tell": 1}}, "HISS against HSE06": {"on_each_member's_sign": {"agree": 2, "disagree": 0}, "on_each_pair's_order": {"agree": 0, "disagree": 0, "too_close_to_tell": 1}, "mean_difference": 0.1, "mean_absolute_difference_as_percent_of_the_mean_size": 5.0, "mean_absolute_difference_in_changes_between_members_as_percent_of_their_mean_size": null}, "r²SCAN against HSE06": {"on_each_member's_sign": {"agree": 2, "disagree": 0}, "on_each_pair's_order": {"agree": 0, "disagree": 0, "too_close_to_tell": 1}, "mean_difference": -0.21, "mean_absolute_difference_as_percent_of_the_mean_size": 10.5, "mean_absolute_difference_in_changes_between_members_as_percent_of_their_mean_size": null}}}, {"quantity": "the formation energy of charge −1, in eV, from the site with its H, with atoms exchanged with their elements and the Fermi level at the valence edge that each member names", "methods_and_checks": ["Plane-wave PAW DFT, with waves that fade out about a cutoff of 510 eV and end at 561, the one k-point (¼, ¼, ¼) and 0.01 eV of Gaussian smearing. The meta-GGA r²SCAN and the screened hybrid HSE06 each relaxed all the atoms, at a fixed lattice. Each cell is a periodic stack of 200 to 350 atoms or so, and a charge's images are corrected for in a model of layered dielectrics. Each charge has the lowest form that a search found near that site with the charge kept at the defect. Where a level lies outside the stack's gap, one of its charges is only metastable, and may lie several eV over a form that gives its carrier to the bands. A layer's band edges are calculated apart, in the same functional on a k-mesh, and lined up by the potential at its inner atoms. They are the bulk material's, and lack a thin layer's confinement, though a monolayer's are those of the lone sheet. A crystal's have r²SCAN's shift from spin–orbit coupling, which nothing else has, and a glass's lie in the tails of its bands. Against 10 measured levels of dangling bonds at Si and SiC under SiO₂, HSE06 was 0.58 eV off on average (28% of the gap). That failed our check, as it did no better between like cases than predicting no change. On Si its +1/0 levels were on average 0.31 eV too low (28%), and its 0/−1 levels 0.13 eV too high (12%). On SiC those of a C adatom over a second-layer C, which may not be the measured centre, were 2.01 eV too high (62%). On the hollow site, which was tried afterwards, its +1/0 level was 0.43 eV too low (13%), and its 0/−1 level 0.92 eV too high (28%). Against 46 measured levels of main-group defects in bulk crystals, placed in the middle of such stacks' channels, HSE06 gave a value for 43, and was 0.13 eV off on average (7% of the gap). That missed our marks, but beat predicting no change between like cases. Against 24 measured levels of transition metals placed likewise, HSE06 was 0.18 eV off on average (13% of the gap). That passed our check. Against 9 measured levels in insulators, which are less surely assigned, HSE06 gave a value for 7, and was 0.54 eV off on average (8% of the insulator's calculated gap), mostly too low. That missed our marks, but beat predicting no change between like cases. Against 36 measured valence offsets at insulators, HSE06 was 0.73 eV off on average (36% of their size), mostly too low. That missed our marks, but beat predicting no change between like cases. HSE06's isotropic hyperfine couplings were a median of 22% from 9 measured ones. That missed our marks, but beat predicting no change between like cases."], "members": [{"member": "0%: a dangling bond on N, backed by three Ga, 1.0 Å into the GaN from interface 2, the N face, (000-1), of GaN under Si₃N₄ (at H161), from the valence edge of GaN", "note": "In HSE06's charge +1 and −1 every held start rebonded, so that the defect left the site at which it was made, or spread into the glass. A level to a charge that stayed includes that rearrangement, which needn't be undone when the carrier returns. In r²SCAN charge 0 lies 0.51 eV lower, by its relaxation alone, once the defect has moved to a site nearby, which isn't counted here. In HSE06's charge +1 the stack's own anions have bonded to each other (N173–N237), which takes two holes. A level that makes such a bond may be the stack's own, and the search reaches it beside only some defects.", "HSE06": 2.85, "HISS": 3.4, "r²SCAN": 2.21}, {"member": "25%: a dangling bond on N, backed by two Ga and one Al, 1.0 Å into the Al₀.₂₅Ga₀.₇₅N from interface 2, the N face, (000-1), of Al₀.₂₅Ga₀.₇₅N under Si₃N₄ (at H161), from the valence edge of Al₀.₂₅Ga₀.₇₅N", "note": "In HSE06's charge +1 and −1 every held start rebonded, so that the defect left the site at which it was made, or spread into the glass. A level to a charge that stayed includes that rearrangement, which needn't be undone when the carrier returns. In r²SCAN charge 0 lies 0.50 eV lower, by its relaxation alone, once the defect has moved to a site nearby, which isn't counted here. In HSE06's charge +1 the stack's own anions have bonded to each other (N173–N237), which takes two holes. A level that makes such a bond may be the stack's own, and the search reaches it beside only some defects.", "HSE06": 3.04, "HISS": 3.63, "r²SCAN": 2.4}], "agreement": {"margin": 0.05, "all methods": {"on_each_member's_sign": {"agree": 2, "disagree": 0}, "on_each_pair's_order": {"agree": 1, "disagree": 0}}, "HISS against HSE06": {"on_each_member's_sign": {"agree": 2, "disagree": 0}, "on_each_pair's_order": {"agree": 1, "disagree": 0}, "mean_difference": 0.57, "mean_absolute_difference_as_percent_of_the_mean_size": 19.4, "mean_absolute_difference_in_changes_between_members_as_percent_of_their_mean_size": 21.1}, "r²SCAN against HSE06": {"on_each_member's_sign": {"agree": 2, "disagree": 0}, "on_each_pair's_order": {"agree": 1, "disagree": 0}, "mean_difference": -0.64, "mean_absolute_difference_as_percent_of_the_mean_size": 21.7, "mean_absolute_difference_in_changes_between_members_as_percent_of_their_mean_size": 0.0}}}]}